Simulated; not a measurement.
{"formula": "K2SrBe2F8", "space_group": "R-3m", "property": "dielectric response", "method": {"name": "r²SCAN perturbation theory, at 0 K", "program": "dft", "known_error": "In our tests against measurements, in r²SCAN, electronic permittivities of main-group and closed-shell compounds were typically 4% too high (65 crystals)."}, "notes": ["The indices and the reflectance, at normal incidence, hold well below the gap and above the vibrations, and the polarisability is by Clausius and Mossotti's relation. A single permittivity is a mean over directions, and the single index and the reflectance follow from the mean electronic permittivity. The principal indices are listed lowest first, and the birefringence is their spread.", "Tensors have x along a and y in the plane of a and b, and a Born tensor is that of the atom at its site's listed position, with a row for each direction of the field. An element's sites are numbered in the structure's order.", "The listed frequencies are harmonic, at Γ and transverse, with each degenerate set given once, and a negative one is imaginary. Stability away from Γ wasn't calculated.", "The remaining notes are on the crystal's structure and ground state.", "The gap of a halide in r²SCAN is typically 25 to 35% too narrow, by our tests."], "caution": "Some of these results are doubtful; see the notes after them.", "values": {"static_permittivity": null, "electronic_permittivity": 2.02, "ionic_permittivity": null, "refractive_index": 1.42, "principal_refractive_indices": [1.421, 1.421, 1.427], "birefringence": 0.006, "reflectance_below_the_gap": 0.03, "electronic_polarisability_Å3_per_formula_unit": 10.3, "static_permittivity_tensor": null, "electronic_permittivity_tensor": [[2.02, 0, 0], [0, 2.02, 0], [0, 0, 2.04]], "born_charges_e": [{"site": "K", "mean": 1.2, "tensor": [[1.15, 0, 0], [0, 1.15, 0], [0, 0, 1.28]]}, {"site": "Sr", "mean": 2.42, "tensor": [[2.36, 0, 0], [0, 2.36, 0], [0, 0, 2.53]]}, {"site": "Be", "mean": 1.76, "tensor": [[1.81, 0, 0], [0, 1.81, 0], [0, 0, 1.66]]}, {"site": "F1", "mean": -1.03, "tensor": [[-0.91, 0, 0], [0, -0.91, 0], [0, 0, -1.26]]}, {"site": "F2", "mean": -1.05, "tensor": [[-1.18, 0.18, 0.04], [0.18, -0.97, -0.02], [0.04, -0.02, -0.98]]}], "infrared_active_frequencies_cm-1": [-65, 127, 180, 192, 197, 283, 378, 396, 576, 820, 825], "permittivity_that_each_adds": null, "other_optical_frequencies_cm-1": [108, 114, 118, 134, 146, 164, 196, 272, 390, 426, 576, 816, 856], "highest_polar_longitudinal_frequency_cm-1": 907}, "structure": {"cell": {"a": 5.368, "c": 20.433}, "sites": [["K", "6c", 0, 0, 0.2016], ["Sr", "3a", 0, 0, 0], ["Be", "6c", 0, 0, 0.4024], ["F", "6c", 0, 0, 0.327], ["F", "18h", 0.1576, 0.8424, 0.573]], "relaxed_in": "r²SCAN", "starting_structure": "a calculated one from the Materials Project"}, "ground_state": {"method": "r²SCAN", "program": "dft", "energy_above_hull_meV_per_atom": 0, "magnetic_order": "none"}, "notes_on_the_results": {"notes": ["The static permittivity is too unsure to count as a result. A vibration at Γ is imaginary, at 65i cm⁻¹, so in r²SCAN the crystal would distort, unless zero-point motion or heat holds it. The ions' response holds only at a minimum. Moving the atoms along the vibration at 65i cm⁻¹ would lower the space group to Cm or C2, or further, depending on how its components are combined. From the electrons and the real vibrations alone, the static permittivity would be 5.06 in the plane of a and b and 4.78 along c, with a mean of 4.97. That leaves out a polar vibration that came out imaginary or at zero, so a real crystal's value may be far higher for a field along that vibration's dipole.", "The lowest optical vibration's kinetic energy is 63% F and 36% Sr, and the highest one's 82% Be and 18% F.", "By site, the lowest vibration's kinetic energy is 48% F1, 36% Sr and 16% F2.", "The structure's symmetry forbids piezoelectricity."]}, "run_times": {"this_property": ["r²SCAN DFPT Γ-point phonons, permittivity and Born charges with their ground state (13 atoms, 108 k-points, further k-points of its own for the field's response): 36 s on 16 vCPUs (Intel Xeon)."]}}